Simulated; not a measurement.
{"formula": "C2H20CuLi2N6O22P6", "space_group": "P-1", "property": "orbital make-up of the electronic states", "method": {"name": "r²SCAN+U+rVV10 (U = 3 eV on Cu), with Löwdin's projections of the states", "program": "our DFT code", "known_error": "In our tests on eleven compounds of Cr to Ni, VASP's U, which acts on other orbitals than our DFT code's, gave the d states 1 to 9 points more of the valence edge, in one made the lowest empty state another band's, and moved the d states' centre up by up to 0.4 eV and the anion's p down by up to 0.6 in the five where those were compared, while another choice of orbitals often changes a share by 10 to 60% of itself."}, "notes": ["Our DFT code projects the states on free atoms' orbitals, made orthogonal by Löwdin's method, and our own script averages over energy, so counts and shares are approximate.", "A shell's centre is the mean energy of the middle 80% of its filled states, over all its element's atoms, and its marks are the means around their 10% and 90% points. Its count includes its share of the bonds, so a formally empty shell has one too.", "Energies are from the valence-band top, and states are counted down to −12 eV. A shell may have gaps between its marks, so its centre is a mean and needn't be a level. Weight in a distant band can pull a mark far out, and the centre too.", "The U lowers the filled states of the shell that it acts on and raises the empty ones, so these figures depend on its size.", "The shares of the highest filled and the lowest empty state are means over any states that are degenerate with them. Those within 0.3 eV can differ, since a flatter band nearby can outweigh that state.", "The rest of the states lies in shells that aren't named, such as most elements' outer s, or in no orbital, as between the atoms. Most metals' empty p shells aren't projected on, so their neighbours' counts and shares take in part of that weight.", "The remaining notes are on the crystal's structure and ground state.", "In our tests on ten oxides and oxychlorides of divalent Cu, the gap in r²SCAN with a U missed measured ones by 0.4 eV on average, and was from 1.0 too narrow to 0.4 too wide.", "r²SCAN+U+rVV10 can choose the wrong magnetic order, or give one to a crystal that really has none."], "caution": "Some of these results are doubtful; see the notes after them.", "structure": {"cell": {"a": 7.352, "b": 9.262, "c": 9.325, "alpha": 85.75, "beta": 72.22, "gamma": 71.16}, "sites": [["Li", "2i", 0.3203, 0.4438, 0.3541], ["Cu", "1a", 0, 0, 0], ["C", "2i", 0.2558, 1.004, 0.4563], ["P", "2i", 0.0732, 0.4852, 0.7124], ["P", "2i", 0.1755, 0.7067, 0.1584], ["P", "2i", 0.2332, 0.676, 0.8442], ["O", "2i", 0.027, 0.3376, 0.7992], ["O", "2i", 0.0458, 0.8103, 0.8782], ["O", "2i", 0.1165, 0.8768, 0.1461], ["O", "2i", 0.1219, 0.3916, 0.2768], ["O", "2i", 0.1792, 0.5258, 0.8236], ["O", "2i", 0.2217, 0.4317, 0.5637], ["O", "2i", 0.2979, 0.6269, 0.9954], ["O", "2i", 0.2992, 0.6393, 0.2607], ["O", "2i", 0.3151, 0.0121, 0.8672], ["O", "2i", 0.3851, 0.2281, 0.0095], ["O", "2i", 0.4127, 0.6851, 0.721], ["N", "2i", 0.2074, 0.0665, 0.3342], ["N", "2i", 0.2629, 0.0918, 0.56], ["N", "2i", 0.2989, 0.8543, 0.474], ["H", "2i", 0.1555, 0.1816, 0.3279], ["H", "2i", 0.1783, 0.0038, 0.2644], ["H", "2i", 0.2425, 0.2045, 0.5438], ["H", "2i", 0.2933, 0.0483, 0.6566], ["H", "2i", 0.2984, 0.7855, 0.3944], ["H", "2i", 0.2785, 0.2858, 0.0958], ["H", "2i", 0.3273, 0.0975, 0.9164], ["H", "2i", 0.3464, 0.8042, 0.5626], ["H", "2i", 0.4183, 0.9239, 0.888], ["H", "2i", 0.4202, 0.3048, 0.9406]], "relaxed_in": "r²SCAN+U+rVV10 (U = 3 eV on Cu)", "starting_structure": "a measured one from the Crystallography Open Database"}, "values": {"filled_shells": {"Cu 3d": {"electrons_per_atom": 9.1, "centre_eV": -3.2, "lower_mark_eV": -5.4, "upper_mark_eV": -1.0}, "C 2p": {"electrons_per_atom": 1.8, "centre_eV": -6.09, "lower_mark_eV": -8.6, "upper_mark_eV": -4.4}, "P 3p": {"electrons_per_atom": 1.1, "centre_eV": -6.18, "lower_mark_eV": -10.2, "upper_mark_eV": -2.5}, "O 2p": {"electrons_per_atom": 5.0, "centre_eV": -3.66, "lower_mark_eV": -7.5, "upper_mark_eV": -1.4}, "N 2p": {"electrons_per_atom": 4.2, "centre_eV": -4.83, "lower_mark_eV": -9.3, "upper_mark_eV": -0.3}, "H 1s": {"electrons_per_atom": 0.4, "centre_eV": -7.1, "lower_mark_eV": -9.5, "upper_mark_eV": -5.2}}, "shares_within_0.3_eV_of_the_valence_band_top_percent": {"N 2p": 69, "O 2p": 18, "Cu 3d": 12, "the rest": 2}, "shares_within_0.3_eV_of_the_conduction_band_bottom_percent": {"Cu 3d": 75, "O 2p": 18, "P 3p": 2, "the rest": 6}, "shares_of_the_highest_filled_state_percent": {"N 2p": 53, "O 2p": 27, "Cu 3d": 18, "the rest": 2}, "shares_of_the_lowest_empty_state_percent": {"Cu 3d": 75, "O 2p": 17, "P 3p": 2, "the rest": 6}, "other_spins_edge_below_the_valence_band_top_eV": 0.08, "other_spins_edge_above_the_conduction_band_bottom_eV": 2.71, "top_and_bottom_have_opposite_spins": false}, "ground_state": {"method": "r²SCAN+U+rVV10", "program": "our DFT code", "energy_above_hull_meV_per_atom": 35, "magnetic_order": "ferromagnetic", "kind_of_order_is_decided_in_this_method": false}, "notes_on_the_results": {"notes": ["What a shell has below the lowest energy that is counted, as in the 2s bands of N, O and F, is left out, so its count can be short. That limit may run through a band here, so the marks and centres of P 3p may depend on it.", "The remaining notes are on the crystal's structure and ground state.", "The lowest calculated mixture of competing phases rests on the fitted energy of Cu, with which that metal's compounds are usually off by 0.1 eV for each of its atoms, and seldom by over 0.3. Alloys and other metal-rich compounds of Cu are left out in r²SCAN+U+rVV10, and one of them might lower the mixture.", "The magnetic order is undecided, since the lowest states are too close to rank with confidence. The spins lie 7.4 Å or more apart and hardly couple, so they would be paramagnetic at all but the lowest temperatures.", "The electrons with a U may settle in several states, and this is the lowest that a search found in this cell."]}, "run_times": {"this_property": ["Our DFT code, r²SCAN+U+rVV10 single point with density of states (59 atoms, 36 k-points, 441-point k-mesh for the density of states, spin-polarised): 6.3 min on 16 vCPUs (AMD EPYC)."]}}